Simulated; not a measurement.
{"formula": "Y2Au2GeSi", "space_group": "P3m1", "property": "electric field gradients and quadrupole couplings", "method": {"name": "r²SCAN", "program": "dft", "known_error": "These runs use's own PAW data, which differ from the ground state's."}, "notes": ["The gradients are for atoms at rest. Vzz is the tensor's principal value of largest size. A coupling is the size of eQVzz/h, for the isotope's tabulated quadrupole moment Q (Stone, IAEA, INDC(NDS)-0833, 2021). A site's number counts its element's sites in the structure's order.", "Spin–orbit coupling is left out, which can move the gradients at and beside Au. In our tests it moved some heavy elements' by next to nothing, and Bi's in Bi₂Se₃ by over half."], "caution": "Some of these results are doubtful; see the notes after them.", "values": {"sites": {"Y1": {"Vzz_1e21_V_per_m2": -0.09, "asymmetry": 0.0}, "Y2": {"Vzz_1e21_V_per_m2": 0.13, "asymmetry": 0.0}, "Au1": {"Vzz_1e21_V_per_m2": 34.2, "asymmetry": 0.0, "Vzz_axis": "along c", "isotope": "197Au", "quadrupole_coupling_size_MHz": 453, "highest_NQR_line_MHz": 227}, "Au2": {"Vzz_1e21_V_per_m2": 31.3, "asymmetry": 0.0, "Vzz_axis": "along c", "isotope": "197Au", "quadrupole_coupling_size_MHz": 415, "highest_NQR_line_MHz": 207}, "Ge": {"Vzz_1e21_V_per_m2": 1.57, "asymmetry": 0.0, "isotope": "73Ge", "quadrupole_coupling_size_MHz": 7.45, "highest_NQR_line_MHz": 1.24}, "Si": {"Vzz_1e21_V_per_m2": 0.3, "asymmetry": 0.0}}}, "structure": {"cell": {"a": 4.344, "c": 7.618}, "sites": [["Y", "1a", 0, 0, 0], ["Y", "1a", 0, 0, 0.499], ["Au", "1b", "1/3", "2/3", 0.2336], ["Au", "1c", "2/3", "1/3", 0.7223], ["Ge", "1b", "1/3", "2/3", 0.7844], ["Si", "1c", "2/3", "1/3", 0.2764]], "relaxed_in": "r²SCAN", "starting_structure": "a calculated one from the Open Quantum Materials Database"}, "ground_state": {"method": "r²SCAN", "program": "dft", "energy_above_hull_meV_per_atom": 9, "magnetic_order": "none"}, "notes_on_the_results": {"notes": ["By Löwdin's projections in the DFT code, Au1's d orbitals hold 9.54 electrons, and dxy + dx²−y² − (dxz + dyz)/2 − dz² is −0.09, with z along the axis of Vzz; Au2's d orbitals hold 9.55 electrons, and dxy + dx²−y² − (dxz + dyz)/2 − dz² is −0.07, with z along the axis of Vzz. These counts move charge from anions to cations, so they compare only between sites with like neighbours, and to about 0.03 electron. A positive imbalance makes Vzz more positive, but uneven p orbitals, which aren't counted, often outweigh it.", "The gradient at Au1 and Au2 is less sure than the known error says. Those of linear gold(I) were 11 to 38% too small, and those of square-planar gold(III) up to 1.9 mm/s off, most of all where the measured one is near zero.", "At Y1, Y2, Ge and Si, a coarser mesh of k-points may change the gradient by up to a quarter, or by 0.04 × 10²¹ V/m² where it is small."]}, "run_times": {"this_property": ["r²SCAN single point with electric field gradients (6 atoms, 3,600 k-points): 2.8 min on 4 vCPUs (Intel Xeon).", "r²SCAN single point with electric field gradients on a coarser k-mesh as a check (6 atoms, 1,944 k-points): 84 s on 4 vCPUs (Intel Xeon).", "r²SCAN single point (6 atoms, 972 k-points): 41 s on 4 vCPUs (Intel Xeon).", "Together these used 19 vCPU-minutes."]}}